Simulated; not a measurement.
{"material": "amorphous SiO₂/largely crystalline HfO₂ with an oxide layer of 75% B and 25% P", "family": "dipole layers between amorphous silica and largely crystalline hafnia", "design": {"dopant": "P", "codopant": "B", "share": 75}, "added_cations_1e14_per_cm2": {"B": 5.44, "P": 1.81}, "method": "Learned potentials made this structure. NEP89 quenched the two films, and PET-MAD relaxed them, and then, with every mass set to 25 u, melted the middle of the stack at 5000 K, held it at 3200 K for 4.5 ps, cooled it to 1400 K in 9 ps and then to 100 K, and relaxed it. r²SCAN at 500 eV (PAW, Γ point, dipole correction) then relaxed it for up to 12 steps, towards 0.12 eV/Å. Atoms tagged 0 stayed where the potentials put them, and those tagged 2 moved as one body. The undoped stacks' and crystalline oxides' values were calculated beforehand in the DFT code, with the same PAW files. A threshold shift is the vacuum step of a blank, which is the same stack with a layer of HfO₂, less this stack's. In trials with P alone, no chain of bonds joined the silica to the hafnia in 3 of 16 cells. The shift of such a cell is that of two separate faces with the oxide between them, and not of a bonded gate stack.", "check_against_measurements": "This method missed its check: for six elements, differences between mean shifts were 0.32 V off, where 0.25 was allowed and predicting no change gives 0.44. That supports a large change's direction, and not its size. The other quantities are unchecked. No measured shift was compared for B. No measured shift was compared for P.", "limits": "There is no silicon channel, gate metal or fixed charge, and the layer was put at the interface by hand. The potentials have no explicit long-range electrostatics. PET-MAD's energies favour large dipoles more than r²SCAN's do, so it probably exaggerates differences between layers. The slab's free faces can set its gap. The melt's height is fixed by an assumed volume for each oxide, which the added thickness mostly repeats.", "note": "This is one small glass. Its step scatters from glass to glass by 0.6 to 1.2 V, depending on the layer, so only the mean of many is a prediction. A state's shares are as the DFT code divides it among the atoms, and another division would give other shares.", "zero_of_the_shifts": "The blank only adds HfO₂ to HfO₂, which should shift nothing, yet its vacuum step lies 0.26 ± 0.05 V from that of the stack with no layer, for an unknown cause. So the zero of these shifts is unsure by about that much, and those from the blank were mostly more negative than the measured ones.", "threshold_shift_of_all_cells_V": {"mean": -0.31, "standard_error": 0.099, "cells": 124, "mean_from_the_stack_with_no_layer": -0.061}, "r2SCAN": {"vacuum_step_hafnia_less_silica_eV": -0.969, "slab_gap_eV": 4.291, "highest_filled_state_shares": {"O": 0.93, "Si": 0.0, "Hf": 0.06, "B": 0.0, "P": 0.0}, "lowest_empty_state_shares": {"O": 0.4, "Si": 0.0, "Hf": 0.6, "B": 0.0, "P": 0.0}, "threshold_shift_V": -0.32, "largest_force_left_eV_per_angstrom": 0.25, "dopants": {"B": {"effective_coordination_number": 2.95, "oxygen_bond_angstrom": 1.367, "share_of_its_oxygens_on_Si": 0.41, "share_of_its_oxygens_on_Hf": 0.47}, "P": {"effective_coordination_number": 3.95, "oxygen_bond_angstrom": 1.534, "share_of_its_oxygens_on_Si": 0.25, "share_of_its_oxygens_on_Hf": 0.62}}, "Si_O_Si_bridges": 43, "oxygens_on_one_Si": 10, "O_O_bonds": 0}, "structure_from_the_learned_potentials": {"cell_angstrom": [10.5, 10.5, 29.0], "elements": "O O O Si O Si Si Si Si O O O Si O O Si O O Si O Si O O Si O Si O Si O Si O O O O O Si O O Si O Si O O O O O O Si O O O O O O O Si O Si Si Si Si O Si O O O O O Si O O O O Hf O Hf Hf O O O O O O O O O Hf Hf O O O Hf O Hf O O O O Hf O Hf O O O Hf O Hf Hf O O O O Hf Hf Hf O Hf Hf O Hf O O O Hf Hf Hf O O O Hf O Hf O O O O O O O O Hf O O O B O B O O P O O O O O B O B O B O O P O B O", "tags": "1010011110010111110000110000100011111101010100100001000111101011010101002212212212222111212111222221221121112122122111121111221212211121211112221111111111111111111111", "positions_angstrom": [[2.692, 5.142, 10.232], [8.64, 5.703, 7.536], [1.908, 9.661, 9.071], [5.654, 4.928, 6.727], [6.681, 10.021, 8.836], [6.192, 1.055, 9.121], [3.26, 4.692, 13.345], [5.546, 5.918, 14.182], [1.498, 4.746, 9.224], [6.353, 4.644, 8.173], [8.553, 8.902, 7.418], [2.415, 1.234, 13.014], [1.719, 0.686, 8.517], [8.389, 0.707, 12.005], [9.571, 6.026, 11.429], [9.469, 10.169, 11.341], [4.94, 0.824, 10.128], [0.457, 0.117, 11.739], [2.967, 1.622, 5.948], [2.766, 3.223, 5.637], [8.082, 9.222, 8.916], [2.188, 3.916, 8.006], [8.138, 7.78, 9.691], [1.949, 0.63, 11.485], [8.873, 7.211, 5.389], [7.969, 4.474, 8.383], [9.904, 9.843, 5.377], [2.728, 4.519, 6.591], [1.982, 3.988, 13.961], [0.227, 0.651, 5.918], [0.451, 7.987, 6.759], [4.494, 1.259, 5.455], [8.993, 3.224, 11.787], [9.155, 10.158, 9.739], [8.196, 4.616, 9.92], [2.824, 8.356, 9.328], [1.833, 1.44, 10.027], [5.239, 7.336, 13.468], [8.563, 2.838, 5.995], [3.13, 10.032, 11.446], [8.208, 5.837, 5.966], [7.279, 1.947, 9.958], [2.876, 1.287, 7.542], [6.465, 2.606, 12.355], [8.455, 3.114, 7.609], [5.592, 3.574, 5.861], [6.334, 4.768, 13.345], [9.53, 8.482, 6.205], [0.432, 0.506, 7.534], [6.58, 5.996, 5.918], [1.726, 0.815, 5.256], [2.357, 7.464, 10.616], [4.114, 5.325, 6.852], [0.811, 6.047, 8.545], [7.326, 1.817, 5.58], [8.621, 7.346, 11.194], [5.696, 9.378, 11.804], [4.581, 9.874, 10.758], [6.35, 8.248, 12.74], [1.43, 6.865, 7.293], [7.777, 2.143, 11.524], [1.761, 5.754, 6.142], [9.475, 4.487, 10.886], [0.322, 4.044, 10.1], [8.563, 4.352, 5.31], [6.493, 6.339, 15.466], [5.712, 1.647, 7.694], [4.369, 8.759, 9.6], [5.797, 2.002, 6.123], [7.224, 7.13, 11.969], [2.737, 7.598, 7.923], [9.898, 2.016, 5.614], [8.196, 3.034, 21.93], [9.67, 10.033, 23.315], [6.924, 8.396, 16.888], [9.672, 3.033, 23.315], [1.833, 8.283, 22.212], [9.718, 1.271, 20.028], [0.466, 4.781, 23.683], [2.946, 6.533, 21.927], [9.466, 6.216, 18.758], [5.667, 6.535, 21.733], [8.525, 1.284, 23.744], [3.274, 4.783, 23.741], [8.194, 6.536, 21.931], [6.699, 10.478, 18.001], [5.188, 3.175, 19.527], [2.87, 8.818, 16.665], [0.465, 8.284, 23.686], [6.925, 4.968, 20.095], [5.666, 10.034, 21.734], [5.416, 9.898, 19.611], [4.089, 10.128, 17.662], [0.718, 6.51, 19.468], [0.419, 3.032, 21.727], [5.714, 1.283, 23.69], [2.948, 3.034, 21.927], [8.525, 8.286, 23.744], [4.42, 3.032, 23.317], [1.167, 8.375, 20.076], [7.083, 1.285, 22.219], [3.272, 1.284, 23.74], [4.129, 5.294, 14.612], [0.852, 0.397, 14.732], [7.085, 4.784, 22.217], [8.718, 1.828, 16.692], [5.344, 6.635, 19.768], [0.375, 10.155, 19.538], [0.417, 10.032, 21.728], [4.313, 4.954, 19.748], [0.417, 6.534, 21.728], [8.526, 4.786, 23.743], [10.14, 0.372, 16.35], [7.081, 8.285, 22.22], [1.835, 4.782, 22.212], [1.742, 1.169, 19.914], [1.512, 3.476, 15.828], [3.044, 1.28, 18.163], [6.784, 3.069, 18.32], [4.417, 10.033, 23.318], [1.866, 7.186, 17.861], [6.776, 10.363, 15.609], [1.396, 4.702, 20.014], [8.007, 4.858, 18.361], [1.834, 1.284, 22.211], [9.67, 6.534, 23.315], [9.408, 10.215, 18.132], [5.714, 4.783, 23.688], [4.231, 8.25, 19.547], [4.418, 6.532, 23.318], [5.669, 3.033, 21.733], [8.117, 1.501, 18.741], [3.108, 9.909, 14.856], [8.482, 4.239, 16.459], [3.272, 8.283, 23.739], [6.725, 8.314, 20.123], [0.465, 1.284, 23.683], [6.856, 1.143, 20.185], [10.197, 2.943, 15.359], [9.241, 3.405, 18.951], [0.506, 2.904, 19.59], [2.945, 10.034, 21.928], [8.194, 10.034, 21.931], [5.713, 8.283, 23.693], [7.73, 9.697, 14.827], [4.335, 1.225, 19.747], [6.745, 9.822, 16.841], [1.351, 5.233, 16.648], [1.912, 7.364, 15.576], [6.02, 7.17, 16.683], [9.016, 9.746, 15.23], [4.574, 7.554, 16.574], [1.412, 10.124, 17.491], [3.923, 2.962, 17.922], [1.156, 2.381, 17.673], [2.655, 6.212, 11.091], [2.783, 1.789, 15.477], [5.706, 3.675, 12.757], [6.314, 6.246, 17.877], [1.678, 6.548, 16.618], [9.36, 8.634, 11.844], [4.34, 3.67, 12.607], [2.331, 0.681, 14.489], [2.9, 5.973, 12.402], [9.068, 3.088, 16.148], [7.33, 8.967, 13.778]]}, "structure_after_r2SCAN": {"cell_angstrom": [10.5, 10.5, 29.0], "elements": "O O O Si O Si Si Si Si O O O Si O O Si O O Si O Si O O Si O Si O Si O Si O O O O O Si O O Si O Si O O O O O O Si O O O O O O O Si O Si Si Si Si O Si O O O O O Si O O O O Hf O Hf Hf O O O O O O O O O Hf Hf O O O Hf O Hf O O O O Hf O Hf O O O Hf O Hf Hf O O O O Hf Hf Hf O Hf Hf O Hf O O O Hf Hf Hf O O O Hf O Hf O O O O O O O O Hf O O O B O B O O P O O O O O B O B O B O O P O B O", "tags": "1010011110010111110000110000100011111101010100100001000111101011010101002212212212222111212111222221221121112122122111121111221212211121211112221111111111111111111111", "positions_angstrom": [[2.723, 5.212, 10.166], [8.64, 5.703, 7.536], [1.888, 9.674, 9.07], [5.654, 4.928, 6.727], [6.681, 10.021, 8.836], [6.171, 1.053, 9.119], [2.977, 4.693, 13.294], [5.191, 6.01, 14.074], [1.502, 4.751, 9.227], [6.353, 4.644, 8.173], [8.553, 8.902, 7.418], [2.168, 1.419, 13.022], [1.719, 0.686, 8.517], [8.262, 0.772, 12.006], [9.506, 6.07, 11.477], [9.358, 10.229, 11.368], [4.878, 0.859, 10.074], [0.357, 0.155, 11.738], [2.967, 1.622, 5.948], [2.766, 3.223, 5.637], [8.082, 9.222, 8.916], [2.188, 3.916, 8.006], [8.146, 7.79, 9.699], [1.836, 0.722, 11.515], [8.873, 7.211, 5.389], [7.969, 4.474, 8.383], [9.904, 9.843, 5.377], [2.728, 4.519, 6.591], [1.608, 4.057, 13.784], [0.227, 0.651, 5.918], [0.451, 7.987, 6.759], [4.494, 1.259, 5.455], [8.907, 3.273, 11.796], [9.116, 10.184, 9.752], [8.216, 4.647, 9.906], [2.782, 8.365, 9.324], [1.754, 1.466, 10.012], [4.944, 7.292, 13.123], [8.563, 2.838, 5.995], [3.072, 10.181, 11.508], [8.208, 5.837, 5.966], [7.212, 1.996, 9.959], [2.876, 1.287, 7.542], [6.324, 2.714, 12.322], [8.455, 3.114, 7.609], [5.592, 3.574, 5.861], [6.072, 4.82, 13.401], [9.53, 8.482, 6.205], [0.432, 0.506, 7.534], [6.58, 5.996, 5.918], [1.726, 0.815, 5.256], [2.251, 7.509, 10.599], [4.114, 5.325, 6.852], [0.811, 6.047, 8.545], [7.326, 1.817, 5.58], [8.556, 7.387, 11.232], [5.655, 9.467, 11.76], [4.488, 9.956, 10.771], [6.168, 8.234, 12.655], [1.43, 6.865, 7.293], [7.663, 2.221, 11.534], [1.761, 5.754, 6.142], [9.452, 4.532, 10.924], [0.332, 4.107, 10.169], [8.563, 4.352, 5.31], [5.959, 6.704, 15.35], [5.712, 1.647, 7.694], [4.298, 8.793, 9.658], [5.797, 2.002, 6.123], [7.13, 7.156, 11.942], [2.737, 7.598, 7.923], [9.898, 2.016, 5.614], [7.079, 3.469, 21.649], [8.552, 10.468, 23.033], [6.275, 8.743, 16.763], [8.554, 3.468, 23.034], [0.715, 8.718, 21.93], [8.702, 1.702, 19.732], [-0.652, 5.216, 23.401], [1.828, 6.968, 21.646], [8.352, 6.656, 18.503], [4.549, 6.97, 21.452], [7.407, 1.719, 23.462], [2.156, 5.218, 23.46], [7.077, 6.971, 21.65], [5.843, 10.886, 17.66], [4.14, 3.685, 19.263], [2.153, 9.048, 16.871], [-0.652, 8.718, 23.404], [5.795, 5.359, 19.795], [4.548, 10.468, 21.452], [4.476, 10.434, 19.229], [3.291, 10.68, 17.47], [-0.415, 6.926, 19.255], [-0.698, 3.467, 21.446], [4.596, 1.718, 23.409], [1.83, 3.468, 21.645], [7.408, 8.72, 23.462], [3.302, 3.467, 23.036], [0.139, 8.79, 19.814], [5.966, 1.719, 21.937], [2.155, 1.719, 23.459], [3.796, 5.368, 14.55], [0.31, 1.273, 14.639], [5.967, 5.219, 21.936], [7.879, 2.31, 16.419], [4.282, 7.04, 19.451], [-0.598, 10.587, 19.258], [-0.701, 10.467, 21.447], [3.199, 5.429, 19.53], [-0.7, 6.968, 21.447], [7.409, 5.221, 23.461], [9.451, 0.972, 16.154], [5.964, 8.719, 21.939], [0.717, 5.216, 21.93], [0.726, 1.632, 19.675], [0.766, 3.747, 15.556], [2.096, 1.727, 17.894], [5.742, 3.477, 18.027], [3.299, 10.468, 23.037], [0.82, 7.406, 17.705], [6.299, 10.616, 15.334], [0.294, 5.127, 19.75], [6.97, 5.248, 18.056], [0.716, 1.718, 21.93], [8.553, 6.968, 23.033], [8.521, 10.696, 17.794], [4.597, 5.217, 23.406], [3.167, 8.58, 18.734], [3.3, 6.967, 23.036], [4.552, 3.467, 21.452], [7.141, 1.941, 18.419], [2.279, 10.19, 14.947], [7.58, 4.688, 16.207], [2.155, 8.718, 23.458], [5.548, 8.76, 19.84], [-0.652, 1.719, 23.401], [5.855, 1.499, 19.863], [9.362, 3.467, 15.1], [8.214, 3.842, 18.701], [-0.52, 3.318, 19.318], [1.827, 10.468, 21.646], [7.076, 10.469, 21.649], [4.596, 8.718, 23.411], [7.311, 9.924, 14.643], [3.349, 1.721, 19.496], [6.096, 10.145, 16.571], [0.618, 5.53, 16.242], [1.305, 7.751, 15.507], [5.293, 7.608, 16.412], [8.58, 10.256, 14.889], [3.938, 8.113, 16.062], [0.602, 10.508, 17.396], [2.784, 3.525, 17.742], [0.138, 2.674, 17.349], [2.545, 6.253, 11.053], [2.341, 2.132, 15.531], [5.5, 3.726, 12.769], [5.308, 6.66, 17.631], [0.885, 6.853, 16.401], [9.212, 8.708, 11.905], [4.123, 3.683, 12.618], [1.83, 1.052, 14.521], [2.624, 5.977, 12.362], [8.225, 3.568, 15.876], [6.975, 8.882, 13.869]]}, "run_times": ["melt and quench of 2 cells with the learned potential PET-MAD, 64 runs (166 atoms): 1,981 to 5,864 s each on 4 vCPUs (AMD EPYC, Intel Xeon).", "r²SCAN relaxation, 127 runs (166 atoms): 99 to 917 s each on 16 vCPUs (AMD EPYC, Intel Xeon).", "HSE06 single point, 4 runs (166 atoms): 399 to 1,049 s each on 16 vCPUs (AMD EPYC, Intel Xeon)."]}